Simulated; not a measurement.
{"step": "SiBrCl3* → SiCl3* + Br*", "face": "TiSi(210)", "about": "Part of a network of reactions for the thermal atomic layer deposition of TiSi on itself. The slab was cut from the crystal at rev-vdW-DF2's lattice (a = 6.520, b = 3.632, c = 4.994 Å), and is 8.2 Å thick, with its lowest 56% of atoms held and Si outermost. In rev-vdW-DF2 it had the lowest surface energy of 38 endings of 9 low-index faces that aren't polar, each in its smallest cell, at chemical potentials midway between those of the film's equilibria with its two neighbouring solids. In rev-vdW-DF2's tests of this slab with Cl, CO and an adatom, a finer k-mesh than the energies' moved an energy of adsorption by up to 0.005 eV (0.3%), a wider cell (where the site was the same) by 0.006 eV (0.4%), and more held layers by 0.03 eV (1.6%), where the percentages are of those energies' mean size.", "method": "Plane-wave PAW DFT in our DFT code. rev-vdW-DF2 made the structures and vibrations, from starts that learned potentials proposed, and r²SCAN+rVV10, optB88-vdW and RPBE are single points on those structures. optB88-vdW is close kin to rev-vdW-DF2, so their agreement shows little, and RPBE has no dispersion, so it binds large fragments too weakly. A star marks what is adsorbed. Each fragment is alone in its cell on a clean face, where a film that grows is crowded and rough. Energies are electronic, with no zero-point energy unless they say so. The slab is Ti32Si32, with its lowest 36 atoms held, in a cell of 0.97 nm² by 27.5 Å, with a dipole correction. Its k-mesh is 2×2 shifted for structures and 3×3 shifted for energies, which are extrapolated from a Gaussian smearing of 0.2 eV. Each energy had a search for lower electronic states. rev-vdW-DF2's also tested for a magnet, and the other methods have spin only where it found one. Wavenumbers are with the slab held still, so by the reduced mass the stretch of a bond to one of its atoms is too low, by up to about half where that atom is much the lighter. Reactants and products are each at their lowest found, and apart, from runs that aren't among those timed here. For a metal complex that any cycle doses, a whole silane, H2, O2, O3 and N2O, that is only among the forms in which it lands from the gas. Free molecules and solids were relaxed in rev-vdW-DF2 too, in cells and meshes of their own, and each method has one cutoff for them and the slab. Atoms count as bonded within 1.22 times the sum of their covalent radii plus 0.1 Å, and hollows of different stacking aren't told apart.", "search": "The learned potential PET-MAD began 18 scans and 40 guesses with the bonds half made, and refined the lowest, which it also tried at 24 other places. Another learned potential climbed from 32 copies of the lowest tops. DFT tried 4 of the lowest paths, and a lower one may exist. Moves between sites and conformers are taken to be faster than the step. One calculator jumped between all these structures, which is the likely cause of any warning on its trajectory's energy.", "known_errors": ["Against 15 barriers of small molecules on Ru, Rh, Ir and NiAl, derived from measurements (three are those of functionals that match molecular beams, one of them RPBE), the mean absolute error was 0.41 eV (46% of the mean size) in rev-vdW-DF2, 0.50 (55%) in r²SCAN+rVV10, 0.35 (39%) in optB88-vdW and 0.16 (18%) in RPBE. On average rev-vdW-DF2 put the 7 from the gas 0.56 eV (77%) too low, the 5 splittings on the surface 0.29 eV (31%) too low and the 3 recombinations 0.28 eV (22%) too high. In rev-vdW-DF2, 29 differences between them of over 0.2 eV (0.87 on average) were 58% off, and 86% had the right sign. So rev-vdW-DF2 missed our pass mark (0.2 eV and 25%, with differences under 50% off and 85% right in sign). RPBE met it. Trends between faces are barely tested. No measured case had a halogen, a precursor or a large ligand, or was on Mo or a silicide.", "A random 162 steps were searched again on PET-MAD alone, about three times as hard and from another seed. In rev-vdW-DF2 its top was over 0.1 eV lower (about 14% of a typical barrier) in 24, and that much higher in 11. Only 10 of the lower ones were converged saddles that lead to the products, and those were at most 0.5 eV lower.", "As a test of the program alone, VASP made r²SCAN+rVV10 single points on the same structures for 1099 steps of smaller fragments without spin. Its barriers differed from our DFT code's by a mean 0.004 eV (0.6% of their mean size), and by at most 0.03."], "outcome": "The top is a saddle that was converged on DFT's forces, with a negative curvature along its mode. DFT relaxations from its two sides gave the structures before and after it. Those could stop at 0.05 eV/Å, so either may be a shelf and no true minimum.", "top_above_the_reactants_eV": {"rev-vdW-DF2": 0.29, "r²SCAN+rVV10": 0.34, "optB88-vdW": 0.29, "RPBE": 0.46, "range": "0.17 eV, 49% of their mean size (0.05 eV without RPBE)"}, "top_above_the_free_molecule_eV": {"rev-vdW-DF2": -0.38, "r²SCAN+rVV10": -0.33, "optB88-vdW": -0.47, "RPBE": 0.61, "range": "1.08 eV, 241% of their mean size (0.14 eV without RPBE)", "signs": "differ, but only by RPBE's"}, "reaction_energy_eV": {"rev-vdW-DF2": -1.78, "r²SCAN+rVV10": -1.63, "optB88-vdW": -1.77, "RPBE": -1.25, "range": "0.53 eV, 33% of their mean size (0.15 eV without RPBE)", "signs": "agree"}, "rates": {"about": "By transition-state theory, at kT/h over the highest in free energy of the top and the two sides, with no tunnelling, diffusion or count of equivalent paths. Where two fragments meet, a constant is per site, and is to be multiplied by both coverages. The adsorbate's atoms vibrate harmonically on a rigid slab, with imaginary modes and those under 50 cm⁻¹ raised to that, which understates the entropy of what is loosely bound.", "°C": [200, 300, 400], "forward": {"rev-vdW-DF2_zero_point_change_to_the_top_eV": -0.02, "rev-vdW-DF2_prefactor_over_the_top_at_300_°C_per_s": "2.1e+12", "log10_rate_constant_per_s": {"rev-vdW-DF2": [9.4, 10.0, 10.3], "r²SCAN+rVV10": [8.8, 9.5, 9.9], "optB88-vdW": [9.4, 9.9, 10.3], "RPBE": [7.6, 8.4, 9.0], "range": [1.8, 1.6, 1.3], "range_without_RPBE": [0.6, 0.5, 0.4]}}, "backward": {"rev-vdW-DF2_zero_point_change_to_the_top_eV": 0.01, "rev-vdW-DF2_prefactor_over_the_top_at_300_°C_per_s": "3.2e+12", "log10_rate_constant_per_s": {"rev-vdW-DF2": [-9.7, -5.8, -3.1], "r²SCAN+rVV10": [-8.7, -5.0, -2.4], "optB88-vdW": [-9.5, -5.7, -3.0], "RPBE": [-5.9, -2.7, -0.4], "range": [3.8, 3.1, 2.7], "range_without_RPBE": [1.0, 0.8, 0.7]}}, "from_the_gas": {"about": "Of an ideal gas that is trapped at every collision, and then either leaves or takes this step, on 15 sites a nm².", "collisions_per_site_and_s_at_10_Pa": [5500.0, 5000.0, 4600.0], "log10_chance_per_collision": {"rev-vdW-DF2": [-0.7, -1.2, -1.5], "r²SCAN+rVV10": [-1.2, -1.6, -1.9], "optB88-vdW": [-0.2, -0.5, -0.8], "RPBE": [-11.2, -9.9, -8.9], "range": [11.0, 9.4, 8.1], "range_without_RPBE": [1.0, 1.1, 1.1]}}}, "in_rev-vdW-DF2": {"apart": {"SiBrCl3*": "Br to 1 Ti", "Br*": "Br to 1 Ti", "SiCl3*": "Cl to 1 Ti (×2); Si to 1 Ti"}, "along_the_path": {"before": {"eV_against_the_top_on_the_structures_mesh": -0.26, "parting_Si2–Br5_Å": 2.26, "bonded": "Br to 1 Ti"}, "top": {"eV_against_the_top_on_the_structures_mesh": 0.0, "parting_Si2–Br5_Å": 2.31, "bonded": "Br to 1 Ti"}, "after": {"eV_against_the_top_on_the_structures_mesh": -1.14, "parting_Si2–Br5_Å": 3.4, "bonded": "Si to 1 Si; Cl to 1 Ti; Br to 1 Ti"}}, "at_the_top": {"bonds_to_the_slab_Å": {"Br5–Ti(s)": [2.83]}, "own_bonds_Å": {"Cl1–Si2": 2.04, "Si2–Cl3": 2.06, "Si2–Cl4": 2.1, "Si2–Br5": 2.31}, "bader_charge_e": -0.18, "bader_charges_e": {"Cl1": -0.73, "Si2": 2.58, "Cl3": -0.71, "Cl4": -0.73, "Br5": -0.6}, "work_function_eV": {"clean": 4.59, "with_it": 4.43}, "d_band_centre_of_the_bonded_atoms_when_clean_eV": 0.99, "largest_move_of_a_slab_atom_Å": 0.14, "wavenumbers_cm-1": "74i 20 23 34 51 71 115 121 148 158 189 264 449 510 559", "structure_Å": "Cl1 0.00 0.00 2.94; Si2 -1.25 1.61 3.10; Cl3 -1.49 2.00 5.10; Cl4 -3.20 1.11 2.53; Br5 -0.19 3.57 2.46; Ti(s) 0.40 3.63 -0.31"}}, "notes": ["SiBrCl3* is taken as it lands from the gas, with no full bond from its Si to the slab. A form with one may be much lower, and may be the one in which it lands on another face.", "In RPBE the reactant lies above the free molecule at this structure, so that method's rates here mean little."], "run_times": ["a search for a fragment's poses with the learned potential PET-MAD (69 atoms): 510 s on 16 vCPUs (Intel Xeon).", "a search for a step's saddles with the learned potential PET-MAD (69 atoms): 1,150 s on 16 vCPUs (AMD EPYC).", "rev-vdW-DF2 search for a saddle and its ends in our DFT code, with the learned potential PET-MAD choosing the steps, 2 runs (69 atoms): 305 to 1,106 s each on 16 vCPUs (AMD EPYC, Intel Xeon).", "rev-vdW-DF2 relaxation of a slab in our DFT code (64 atoms): 52 s on 16 vCPUs (Intel Xeon).", "rev-vdW-DF2 single point on a slab in our DFT code, with a search for lower electronic states, 3 runs (64 to 69 atoms): 33 to 736 s each on 16 vCPUs (AMD EPYC, Intel Xeon).", "r²SCAN+rVV10 single point on a slab in our DFT code, with a search for lower electronic states, 2 runs (64 to 69 atoms): 89 to 111 s each on 16 vCPUs (AMD EPYC).", "optB88-vdW single point on a slab in our DFT code, with a search for lower electronic states, 2 runs (64 to 69 atoms): 31 to 43 s each on 16 vCPUs (AMD EPYC, Intel Xeon).", "RPBE single point on a slab in our DFT code, with a search for lower electronic states, 2 runs (64 to 69 atoms): 32 to 33 s each on 16 vCPUs (AMD EPYC).", "searches for saddles and their ends with a learned potential, and not DFT (69 atoms): 17 s on one shared H100.", "rev-vdW-DF2 force constants of an adsorbate by finite differences in our DFT code (69 atoms): 309 s on 16 vCPUs (AMD EPYC)."]}